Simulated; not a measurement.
{"formula": "NaPO3", "space_group": "P2_1/c", "property": "Bader charges", "method": {"name": "r²SCAN, with Bader's analysis of the density", "program": "our DFT code", "known_error": "In our tests on over 100 crystals, our DFT code's and VASP's mean charges of an element differed by 0.01 e in the median, and by about 0.3 e at most, in perchlorates, where our DFT code's match a calculation with all the electrons."}, "notes": ["A Bader charge is not an oxidation state: in a salt it's usually smaller, and in an alloy it also counts how the atoms share the space.", "Our own script averages the atoms' charges, and gives any maximum of the density on a bond between two like atoms of a non-metal or metalloid to those atoms.", "The remaining notes are on the crystal's structure and ground state.", "A real form can lie above another if it is made at high pressure or temperature. DFT can also misrank two forms, as r²SCAN puts rutile above anatase, and hcp Co above bcc.", "The gap in r²SCAN is typically 20 to 30% too narrow, by our tests."], "caution": "The crystal's structure or ground state is in some doubt; see the notes after the results.", "values": {"mean_charges_e": {"Na": 0.91, "P": 3.86, "O": -1.59}, "mean_basin_volumes_Å3": {"Na": 9.0, "P": 2.9, "O": 17.4}}, "structure": {"cell": {"a": 6.947, "b": 6.165, "c": 13.726, "beta": 118.45}, "sites": [["Na", "4e", -0.0011, 0.1296, 0.1294], ["Na", "4e", 0.255, 0.1202, 0.493], ["P", "4e", 0.2227, 0.6364, 0.2152], ["P", "4e", 0.4275, 0.6259, 0.6093], ["O", "4e", 0.0731, 0.7071, 0.7279], ["O", "4e", 0.1259, 0.0171, 0.6198], ["O", "4e", 0.238, 0.0258, 0.0554], ["O", "4e", 0.3477, 0.5073, 0.3302], ["O", "4e", 0.4268, 0.7369, 0.7159], ["O", "4e", 0.4528, 0.7057, 0.039]], "relaxed_in": "r²SCAN", "starting_structure": "a measured one from the Crystallography Open Database"}, "ground_state": {"method": "r²SCAN", "program": "our DFT code", "energy_above_hull_meV_per_atom": 10, "magnetic_order": "none"}, "notes_on_the_results": {"notes": ["The remaining notes are on the crystal's structure and ground state.", "The crystal lies 10 meV per atom above another structure of this formula, one from the Materials Project in space group P-1."]}, "run_times": {"this_property": ["Our DFT code, r²SCAN single point with Bader charges (40 atoms, 72 k-points): 37 s on 16 vCPUs (Intel Xeon)."]}}